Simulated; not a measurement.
{"formula": "Zn2(O2)(SeO4)2", "space_group": "P2_1/c", "property": "electric field gradients and quadrupole couplings", "method": {"name": "r²SCAN", "program": "dft", "known_error": "In our tests on 74 crystals, none a known magnet or with a U, 83 quadrupole couplings lay typically 10% from the measured ones, but small ones can be far off, and in four salts with nearly degenerate d orbitals Fe's Mössbauer splittings were mostly 1.6 to 3 times too large."}, "notes": ["The gradients are for atoms at rest. Vzz is the tensor's principal value of largest size. A coupling is the size of eQVzz/h, for the isotope's tabulated quadrupole moment Q (Stone, IAEA, INDC(NDS)-0833, 2021). A site's number counts its element's sites in the structure's order.", "The gradients are those of the magnetic state, whose order, uneven filling of the orbitals or slight distortion can give a site a gradient or an asymmetry that the structure's symmetry forbids. Where it makes a site's atoms differ, the largest is given. An NQR line leaves out the hyperfine field of that order, which would split it.", "The remaining notes are on the crystal's structure and ground state.", "Where the moments lie on non-metals, the gap in r²SCAN can be far narrower than a hybrid functional's.", "r²SCAN can choose the wrong magnetic order, or give one to a crystal that really has none."], "caution": "Some of these results are doubtful; see the notes after them.", "structure": {"cell": {"a": 5.469, "b": 8.706, "c": 10.029, "beta": 121.5}, "sites": [["Zn", "4e", 0.1134, 0.2368, 0.0828], ["Se", "4e", 0.2455, 0.5993, 0.2621], ["O", "4e", 0.0111, 0.5931, 0.3177], ["O", "4e", 0.1716, 0.7407, 0.1372], ["O", "4e", 0.2397, 0.0651, 0.6828], ["O", "4e", 0.4317, 0.1311, 0.0861], ["O", "4e", 0.4766, 0.5676, -0.0004]], "relaxed_in": "r²SCAN", "starting_structure": "a calculated one from the Alexandria database"}, "values": {"sites": {"Zn": {"Vzz_1e21_V_per_m2": -1.72, "asymmetry": 0.98, "isotope": "67Zn", "quadrupole_coupling_size_MHz": 5.09, "highest_NQR_line_MHz": 1.35}, "Se": {"Vzz_1e21_V_per_m2": -1.68, "asymmetry": 0.84}, "O1": {"Vzz_1e21_V_per_m2": 17.9, "asymmetry": 0.22, "isotope": "17O", "quadrupole_coupling_size_MHz": 11.1, "highest_NQR_line_MHz": 3.3}, "O2": {"Vzz_1e21_V_per_m2": 17.6, "asymmetry": 0.23, "isotope": "17O", "quadrupole_coupling_size_MHz": 10.9, "highest_NQR_line_MHz": 3.24}, "O3": {"Vzz_1e21_V_per_m2": 19.0, "asymmetry": 0.04, "isotope": "17O", "quadrupole_coupling_size_MHz": 11.7, "highest_NQR_line_MHz": 3.52}, "O4": {"Vzz_1e21_V_per_m2": 17.9, "asymmetry": 0.26, "isotope": "17O", "quadrupole_coupling_size_MHz": 11.1, "highest_NQR_line_MHz": 3.28}, "O5": {"Vzz_1e21_V_per_m2": 14.4, "asymmetry": 0.05, "isotope": "17O", "quadrupole_coupling_size_MHz": 8.89, "highest_NQR_line_MHz": 2.67}}}, "ground_state": {"method": "r²SCAN", "program": "dft", "energy_above_hull_meV_per_atom": 46, "magnetic_order": "ferromagnetic", "kind_of_order_is_decided_in_this_method": false}, "notes_on_the_results": {"notes": ["Where the asymmetry is near 1, Vzz's sign and axis say little.", "The remaining notes are on the crystal's structure and ground state.", "The magnetic order is undecided, since the lowest states are too close to rank with confidence."]}, "run_times": {"this_property": ["r²SCAN single point with electric field gradients (28 atoms, 90 k-points, spin-polarised): 34 s on 16 vCPUs (AMD EPYC)."]}}